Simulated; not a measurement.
{"series": "Scattering at W(100), under a thin layer or a sheet", "what_changes": "the layer", "about": "These values are gathered from the members' own records, and the series may have further members that aren't given here. A pair of members is compared in the methods that have both. The methods disagree on it if two put it in opposite orders, each by more than any stated margin, and it's otherwise too close to tell if one is within that margin. Signs are counted likewise. A percentage is null where the mean size is within the margin. Agreement between methods doesn't show that they're right.", "quantities": [{"quantity": "drift_lost", "methods_and_checks": ["Plane-wave PAW DFT in the DFT code gave the probabilities with which the face reflects each Bloch state at the Fermi level of a half-infinite crystal into each other one. Boltzmann's equation then gave what that costs a current along the face, with the crystal's own band velocities and one mean free path for all states. Nothing is fitted. Structures were relaxed in r²SCAN (with rVV10 under a sheet), in cells about 1 nm wide, but for steps and ordered layers. A learned potential first relaxed any defects and roughness, and annealed or melted any cover that was laid at random, which may have ordered. All methods share those structures. Faces and their endings were chosen by their geometry, and not by their energies. drift_lost is 0 for a face that keeps every electron's velocity along it, and 1 for a diffuse one, and it passes 1 where electrons are turned back. One minus it is the specularity that gives a thick film the same resistivity under Fuchs' boundary condition on this crystal's own Fermi surface. That isn't the one that the free-electron formula would fit, nor the share that keeps its wavevector. The added resistivity times the thickness is for one such face on a film that is much thicker than the mean free path, and doesn't depend on that path. Both are means over the current's directions in the face, unless one is named. A point defect's cross-section is the rise in drift_lost over the flat bare face's, times the area for each defect. The atoms are frozen. Left out are roughness on scales beyond the cell, any conduction by surface states or by a covering layer itself, collisions while an electron lingers at the face, and a thin film's own quantised bands. This method missed its lab check. The main method differed from 14 measured rises in resistivity of thin single-crystal films, of 6 elemental metals, by a factor of 1.8 on average (all too low), with a guessed roughness or cover and the other face diffuse. In the one magnet it was over fourfold too low. It differed from 12 measured effects of covering or roughening a face by a factor of 2.0 on average, and on differences between one metal's covers did hardly better than predicting none. Nearly all of those measurements are from one laboratory. No compound has a firm check. Earlier calculations of scattering at faces missed too. For adsorbates in eight small cells, a cutoff of 570 eV, a thicker slab and a denser self-consistent mesh each moved drift_lost by at most 1.5%, four times the summed k-points by at most 3% (but one bare face's by 7%), and a deeper and finer relaxation by at most 6%. Cells 1.5 times as wide moved it by at most 3% for four rough faces and by +13% for an oxidised one, and raised four lone adsorbates' cross-sections by 0 to 23%. A smearing of 0.2 eV can itself change a face's reflections. Quantum wave packets, in tight-binding models fitted to DFT, were run on wide unrelaxed films 4 to 10 nm thick, with a lifetime of 15 fs. Their rise over the bulk's resistivity was the following multiple of this model's for the same finite film: 1.07 to 1.4 for rough Cu(111) and Cu(100), 1.4 to 1.6 for rough Rh(111), 1.6 to 2.4 for rough Mo(100), 0.8 to 0.9 for flat Cu(111), 1.2 to 1.3 for flat Rh(111), and 1.6 to 1.9 for flat Mo(100). On flat Cu(100) they gave a rise of 2 to 4%, where this model gives under 0.5%."], "members": [{"member": "flat and bare", "note": "In this cell the flat bare face is reconstructed, with its outermost atoms 0.27 Å rms off the crystal's period. It may differ in another cell or when warm.", "r²SCAN": 0.427, "PBEsol": 0.479, "LAK": 0.361, "PBEsol+SOC": 0.421}, {"member": "a sheet of hexagonal BN", "note": "To fit this cell, the sheet's lattice was turned by 29.0° from the face's shortest vector, and strained by +1.2% and -2.6%. A real sheet may have another angle and a longer moiré, and scatter otherwise. In this cell the flat bare face is reconstructed, with its outermost atoms 0.27 Å rms off the crystal's period. It may differ in another cell or when warm.", "r²SCAN": 0.766, "PBEsol": 0.804, "LAK": 0.755, "PBEsol+SOC": 0.738}, {"member": "a thin quenched layer of Al2O3", "note": "In this cell the flat bare face is reconstructed, with its outermost atoms 0.27 Å rms off the crystal's period. It may differ in another cell or when warm.", "r²SCAN": 0.814, "PBEsol": 0.82, "LAK": 0.838, "PBEsol+SOC": 0.774}, {"member": "a thin quenched layer of Co"}, {"member": "a thin quenched layer of SiC", "note": "In this cell the flat bare face is reconstructed, with its outermost atoms 0.27 Å rms off the crystal's period. It may differ in another cell or when warm.", "r²SCAN": 0.552, "PBEsol": 0.559, "LAK": 0.566, "PBEsol+SOC": 0.554}, {"member": "a thin quenched layer of SiO2"}, {"member": "a thin quenched layer of SiO2 with about 4 more O atoms on each nm²"}, {"member": "a thin quenched layer of SiOCH", "note": "In this cell the flat bare face is reconstructed, with its outermost atoms 0.27 Å rms off the crystal's period. It may differ in another cell or when warm. Its own record has a further doubt.", "r²SCAN": 0.801, "PBEsol": 0.805, "LAK": 0.835, "PBEsol+SOC": 0.751}, {"member": "a thin quenched layer of Ta", "note": "In this cell the flat bare face is reconstructed, with its outermost atoms 0.27 Å rms off the crystal's period. It may differ in another cell or when warm. So thin a metal can crystallise as it cools, and its scattering then hangs on how its count of atoms fits the cell. Here each sample formed planes, of 16+16+16 atoms. The two samples have the same energy within 5 meV, and are probably one ordered structure, so their mean isn't one over disorder.", "r²SCAN": 0.602, "PBEsol": 0.612, "LAK": 0.612, "PBEsol+SOC": 0.576}, {"member": "a thin quenched layer of TaN", "note": "In this cell the flat bare face is reconstructed, with its outermost atoms 0.27 Å rms off the crystal's period. It may differ in another cell or when warm. Sample 1 of the layer is at least partly crystalline: in its most ordered slice of 16 heavy atoms, the strongest Bragg peak off the normal is 0.95 of the way from that of random places to a lattice's. Sample 2 of the layer is at least partly crystalline: in its most ordered slice of 16 heavy atoms, the strongest Bragg peak off the normal is 0.95 of the way from that of random places to a lattice's.", "r²SCAN": 0.7, "PBEsol": 0.705, "LAK": 0.73, "PBEsol+SOC": 0.672}, {"member": "a thin quenched layer of TiN", "note": "In this cell the flat bare face is reconstructed, with its outermost atoms 0.27 Å rms off the crystal's period. It may differ in another cell or when warm. So thin a layer of TiN can crystallise as it cools, and its scattering then hangs on how its count of atoms fits the cell. Here each sample formed planes, of 7+28+28+7 or 8+28+30+4 atoms. Sample 1 of the layer is at least partly crystalline: in its most ordered slice of 16 heavy atoms, the strongest Bragg peak off the normal is 0.95 of the way from that of random places to a lattice's. Sample 2 of the layer is at least partly crystalline: in its most ordered slice of 16 heavy atoms, the strongest Bragg peak off the normal is 0.94 of the way from that of random places to a lattice's. Its own record has a further doubt.", "r²SCAN": 0.751, "PBEsol": 0.761, "LAK": 0.774, "PBEsol+SOC": 0.72}, {"member": "a thin quenched layer of WO3", "note": "In this cell the flat bare face is reconstructed, with its outermost atoms 0.27 Å rms off the crystal's period. It may differ in another cell or when warm. Its two samples' drift_lost differs by 0.06. Its own record has a further doubt.", "r²SCAN": 0.785, "PBEsol": 0.792, "LAK": 0.818, "PBEsol+SOC": 0.74}]}]}